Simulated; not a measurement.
{"formula": "SrMg2Sb2", "space_group": "P-3m1", "property": "point defect", "of": {"defect": "interstitial Sb"}, "method": {"name": "r²SCAN+rVV10 supercell at one k-point, searched from several starting structures in PBEsol, corrected for its size, and set against HSE06's band edges", "program": "VASP 6.6.1, with our DFT code for the band edges and the permittivity, and pydefect 0.10.1 for the correction"}, "notes": ["Charges from +3 to −3 were calculated, in a supercell of 50 atoms whose images lie 11.3 Å apart. There, at one mean-value k-point, away from Γ, VASP relaxed 25 defect structures with PBEsol, and then, with r²SCAN+rVV10, the best at each charge that the defect held. A relaxation stops, often at its first step in the second functional, once it is predicted to gain under 4 meV more in the first or 8 meV in the second, and that gain is counted. One that runs out of steps may have up to 50 meV left. The size correction (after Kumagai and Oba) uses a static permittivity of 13.2 to 14.6 by axis.", "The remaining notes are on the crystal's structure and ground state.", "The gap in r²SCAN+rVV10 is typically 20 to 30% too narrow, by our tests.", "With spin–orbit coupling a gap in r²SCAN+rVV10 is usually too narrow, so it needn't be nearer the real one than the gap without."], "caution": "Some of these results are doubtful; see the notes after them.", "values": {"host_band_gap_eV": 1.5, "stable_charges": [3, 2, 1, 0, -1], "further_charges_may_be_stable": true, "transition_levels": [{"charges": "+3/+2", "above_valence_band_eV": 0.23, "below_conduction_band_eV": 1.27}, {"charges": "+2/+1", "above_valence_band_eV": 0.47, "below_conduction_band_eV": 1.03}, {"charges": "+1/0", "above_valence_band_eV": 0.87, "below_conduction_band_eV": 0.63}, {"charges": "0/-1", "above_valence_band_eV": 0.89, "below_conduction_band_eV": 0.61}], "formation_energy_with_fermi_level_at_valence_band_top_eV": {"+3": 1.37, "+2": 1.6, "+1": 2.07, "0": 2.94, "-1": 3.82, "-2": 5.62, "-3": 7.43}, "formation_energy_with_fermi_level_in_mid_gap_eV": 2.82, "growth_for_these_energies": {"favours_the_defect": "most", "chemical_potentials_from_elements_at_0_K_eV": {"Sb": 0.0}, "in_equilibrium_with": ["elemental Sb"]}, "opposite_growth": {"chemical_potentials_from_elements_at_0_K_eV": {"Sb": -1.85}, "in_equilibrium_with": ["elemental Mg", "solid Sr₂MgSb₂ from OQMD"], "adds_to_formation_energy_eV": 1.85}, "unpaired_electrons": {"+3": 0, "+2": 1, "+1": null, "0": null, "-1": 0}, "capture_of_a_carrier": {"charge_before": 0, "captures": "hole", "zero_phonon_line_eV": 0.87, "relaxation_energy_eV": 0.37, "mean_phonon_energy_meV": 20, "huang_rhys_factor": 19.0, "classical_barrier_to_nonradiative_capture_eV": 0.17, "emission_peak_if_radiative_eV": 0.5, "emission_width_at_300_K_eV": 0.33}}, "structure": {"cell": {"a": 4.708, "c": 7.821}, "sites": [["Sr", "1a", 0, 0, 0], ["Mg", "2d", "1/3", "2/3", 0.3723], ["Sb", "2d", "1/3", "2/3", 0.7429]], "relaxed_in": "r²SCAN+rVV10", "starting_structure": "a measured one from the Crystallography Open Database"}, "ground_state": {"method": "r²SCAN+rVV10", "program": "our DFT code", "energy_above_hull_meV_per_atom": 0, "magnetic_order": "none"}, "notes_on_the_results": {"notes": ["Aligned by the mean electrostatic potential, HSE06's valence-band top lies 0.18 eV below r²SCAN+rVV10's, and its conduction-band bottom 0.04 eV above r²SCAN+rVV10's, whose gap is 1.28 eV with the supercell's settings. These values leave out spin–orbit coupling, which narrows the ground state's gap by 0.21 eV. Unless it is said below, a deep level stays put while those edges move, so its depth changes by that edge's shift.", "At a charge of −1, it has 3 Mg at 2.64 to 2.93 Å, 1 Sb at 2.80 Å and 1 Sr at 3.05 Å, and one Mg atom has moved 0.8 Å away from it. At a charge of 0, with one unpaired electron and 79% of the atoms' spin on three Sb, it has 6 Mg at 2.97 to 3.02 Å, 5 Sb at 3.21 to 3.62 Å and 2 Sr at 3.83 Å. At a charge of +1, it has 6 Mg at 3.02 to 3.07 Å, 6 Sb at 3.20 to 3.63 Å and 2 Sr at 3.88 Å. At a charge of +2, with one unpaired electron and 79% of the atoms' spin on three Sb, it has 6 Mg at 3.07 to 3.10 Å, 6 Sb at 3.21 to 3.48 Å and 2 Sr at 3.91 Å. At a charge of +3, it has 6 Mg at 3.13 Å, 6 Sb at 3.23 to 3.26 Å and 2 Sr at 3.97 Å.", "At a charge of −3 it or the atoms near it can rearrange, but the best such structure that was found misses being stable by 0.61 eV where it comes nearest: it has 6 Mg at 2.74 to 3.00 Å and 1 Sr at 3.27 Å.", "At a charge of 0 the defect can capture a hole from the valence-band top, which frees 0.87 eV. The atoms then move, by 4.0 amu^½ Å in mass-weighted distance, and give 0.37 eV to phonons, so the emission peaks at 0.50 eV. Of that relaxation, 0.08 eV is the correction for the cell's size, mostly for the ions' polarisation beyond it. The motion and its forces are only those within the cell. By the forces that set off that motion, the phonons' mean energy is 20 meV, and so the Huang–Rhys factor is 19. That makes the band 0.20 eV wide at half its height in the cold, and 0.33 eV at 300 K. The two states' parabolas cross 0.17 eV up, which is the classical barrier to capture without light. Any error in HSE06's gap passes into these energies. Stiff modes rule the phonons' mean energy, so the Huang–Rhys factor is a lower bound. In our tests in GaN, this method's emission peaks were 0.15 to 0.9 eV too low.", "The spin isn't settled, since with two unpaired electrons the charge of +1 lies only about 0.06 eV higher than with none; and with three unpaired electrons the charge of 0 lies only about 0.06 eV higher than with one. That near the valence-band top, and at so high a charge, (+3/+2) may not lie in the gap at all, given the error of the correction for the cell's size. The search stops at a charge of +3, though the defect has more electrons to lose. So a level may be missing, and the formation energy too high where the Fermi level is low. Not every starting structure settled in the search for a distortion that traps an electron at a charge of +1, so a lower state at a charge of 0 may have been missed.", "These further numbers aren't settled. At a charge of 0 the search for a trapped electron found one that is bound by 0.76 eV, but its level reached the gap's other edge, where this method can't follow it. The distortion that traps the electron costs 0.23 eV, so that its light would peak at 0.50 eV.", "The size correction reaches 1.8 eV, so the energy at a charge of +3 is less sure. The charges +2 and 0 are stable by 0.12 eV at most, which is within this method's error, so they may not all be stable. Each charge's spin was chosen at a k-point that splits degenerate levels, and in PBEsol unless another came close there, so a higher one may be the true one. Only its likeliest places were calculated, so a lower one may have been missed. Only the nearest neighbours are listed, so longer bonds may be left out."], "on_the_method": {"known_error": "This sort of defect wasn't checked systematically, but donors' levels deeper than 0.1 eV were 0.4 eV from measured ones on average, and anion vacancies' 0.6 eV; formation energies were 0.5 eV off for Schottky and Frenkel pairs, nearly all in halides, and a like calculation of neutral oxygen vacancies was 0.8 eV off."}}, "run_times": {"this_property": ["Our DFT code, r²SCAN single point, 2 runs (5 atoms): 5 s (75 k-points) and 7 s (288 k-points) on 4 vCPUs (AMD EPYC).", "Our DFT code, r²SCAN single point with band energies, 2 runs (5 atoms, 75 k-points): 6 s (bands at 22 k-points) and 9 s (bands at 68 k-points) on 4 vCPUs (AMD EPYC).", "Our DFT code, HSE06 single point with band energies (5 atoms, 144 k-points, bands at 1 k-point): 16 s on 16 vCPUs (AMD EPYC).", "Our DFT code, r²SCAN single point with band energies (5 atoms, 144 k-points, bands at 4 k-points): 3 s on 4 vCPUs (AMD EPYC).", "Our DFT code, r²SCAN DFPT Γ-point phonons, permittivity and Born charges with their ground state (5 atoms, 144 k-points, 405-point k-mesh for the density and further k-points of its own for the field's response): 48 s on 16 vCPUs (Intel Xeon).", "pydefect, finite-size charge corrections, 39 runs: 2 to 5 s each on 4 vCPUs (AMD EPYC), summing to 91 s.", "Its runs, timed or not, include those on the perfect crystal, and any on an element, but not those behind its hull of competing phases."]}}